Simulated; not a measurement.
{"formula": "NiTiO3", "space_group": "R-3", "property": "the gap and the moments in a hybrid functional", "method": {"name": "a hybrid functional, starting from the crystal as relaxed in r²SCAN+U (U = 2.4 eV on Ni and 1.4 eV on Ti)", "program": "dft", "settings": {"hybrid": "PBE0"}, "run_in": "PBE0", "as_run": ["The DFT code calculated the crystal as relaxed in r²SCAN+U, with no atom moved and in its magnetic order, in PBE0, which has 25% exact exchange at every range, with the rest of exchange and correlation from PBE."], "in_general": "Bands and any moments are made self-consistent in the hybrid from the ground state's magnetic order, with atoms held and without spin–orbit coupling. The less a crystal screens, the more exact exchange it needs. In our tests against 125 nonmagnetic solids' measured gaps, HSE06 was mostly nearer where PBE0 gave under 5 eV, which averaged 0.5 too wide. PBE0 was nearer above. Beyond 6.5 eV both fell short. The DFT code gives the levels and the moments, and our own scripts find the band edges among them."}, "notes": ["The DFT code calculated the crystal as relaxed in r²SCAN+U, with no atom moved and in its magnetic order, in PBE0, which has 25% exact exchange at every range, with the rest of exchange and correlation from PBE."], "structure": {"cell": {"a": 5.042, "c": 13.797}, "sites": [["Ni", "6c", 0, 0, 0.1496], ["Ti", "6c", 0, 0, 0.356], ["O", "18f", 0.0157, 0.7015, 0.2533]], "relaxed_in": "r²SCAN+U (U = 2.4 eV on Ni and 1.4 eV on Ti)", "starting_structure": "a measured one from the Crystallography Open Database"}, "values": {"band_gap_by_PBE0_in_eV": 5.06}, "notes_on_the_results": {"notes": ["Band gap (PBE0): 5.06 eV, direct. That is in the zone of the magnetic cell, which is twice as large as the crystal's primitive cell and folds its bands. r²SCAN+U's own gap is 3.27 eV, and direct.", "Moments in PBE0: Ni 1.71 (1.69 before) μB, with a net moment of 0.00 μB per formula unit."]}, "run_times": {"this_calculation": ["PBE0 single point with band energies (20 atoms, 32 k-points, bands at 3 k-points, spin-polarised): 95 s on 16 vCPUs (Intel Xeon)."]}}